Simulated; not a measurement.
{"fragment": "HCO", "formula": "CHO", "covered_by": "C2H5*, 6 in the cell, or 5.9 a nm²", "face": "Ru(0001)", "about": "Part of a network of reactions for the thermal atomic layer deposition of Ru on itself. The slab was cut from the crystal at rev-vdW-DF2's lattice (a = 2.711, c = 4.276 Å), and is 6.4 Å thick, with its lowest 50% of atoms held. In rev-vdW-DF2's tests of this slab with Cl, CO and an adatom, a finer k-mesh than the energies' moved an energy of adsorption by up to 0.01 eV (0.5%), a wider cell (where the site was the same) by 0.01 eV (0.6%), and more held layers by 0.07 eV (3.3%), where the percentages are of those energies' mean size.", "method": "Plane-wave PAW DFT in our DFT code. rev-vdW-DF2 made the structures and vibrations, from starts that learned potentials proposed, and r²SCAN+rVV10, optB88-vdW and RPBE are single points on those structures. optB88-vdW is close kin to rev-vdW-DF2, so their agreement shows little. RPBE has no dispersion, so it binds large fragments too weakly, to the slab and to each other. A star marks what is adsorbed. Energies are electronic, with no zero-point energy unless they say so. PET-MAD ran with D3 dispersion. The slab is Ru64, with its lowest 32 atoms held, in a cell of 1.02 nm² by 25 Å, with a dipole correction. Its k-mesh is 2×2 shifted for structures and 3×3 shifted for energies, which are extrapolated from a Gaussian smearing of 0.2 eV. Each energy had a search for lower electronic states. rev-vdW-DF2's also tested for a magnet, and the other methods have spin only where it found one. In a bond or a structure the slab's atoms are marked (s) and the layer's (l), and z is from the slab's highest atom under the layer alone. Atoms count as bonded within 1.22 times the sum of their covalent radii plus 0.1 Å, and hollows of different stacking aren't told apart. Wavenumbers are with the slab held still, so by the reduced mass the stretch of a bond to one of its atoms is too low, by up to about half where that atom is much the lighter. The layer is held still too, so the stretch of a heavy atom's bond to one of its light atoms can be several times too low. The layer's copies are spectators, and whatever the equation names is added to them. Every structure has that same count, which stay whole on the slab but are arranged anew, and its energy is taken against the layer alone, as its own search arranged it, which needn't be the lowest way. What is added can squeeze the spectators into the rest of a small cell, which can cost more than on a wide face at this coverage. Only a metal atom that is added, bare or in a complex, may bond to spectators, and not if one of its ligands is their like. Any other bond to one counts as another species, and so as another step. Whether such a layer would form, or last at a process's temperature, isn't tested here.", "the_layer_alone_in_rev-vdW-DF2": {"copies_by_their_bonds": {"C to 3 Ru; H to 1 Ru": 2, "C to 1 Ru": 2, "C to 3 Ru; H to 1 Ru (×2)": 1, "C to 2 Ru; H to 1 Ru": 1}}, "known_errors": ["Against 9 binding energies of H, O and small molecules on Ru, Rh and Ir, derived from measurements, the mean absolute error was 0.33 eV (29% of the mean size) in rev-vdW-DF2, 0.49 (43%) in r²SCAN+rVV10, 0.33 (29%) in optB88-vdW and 0.29 (25%) in RPBE. In rev-vdW-DF2, all of them were too strong. RPBE's error is mostly that of NH₃ and two alkanes, which it binds too weakly or not at all. In rev-vdW-DF2, 7 differences between them of over 0.2 eV (0.61 on average) were 25% off, and 100% had the right sign. So rev-vdW-DF2 missed our pass mark (0.2 eV and 25%, with differences under 50% off and 85% right in sign). Trends between faces are barely tested. No measured case had a halogen, a precursor or a large ligand, or was on Mo or a compound.", "That check is of clean faces. Among spectators only two values were checked, water's binding among O on Ru and CO's barrier to burning among O on Rh (with 0.44 of a layer, against the measured 0.5), and the mean absolute error was 0.18 eV (20% of the mean size) in rev-vdW-DF2, 0.33 (37%) in r²SCAN+rVV10, 0.18 (21%) in optB88-vdW and 0.27 (30%) in RPBE. These are too few for a pass.", "A lower arrangement may exist. A fragment that is no step's reactant has seldom had such a start.", "Of 161 random states and tops on covered faces, a search twice as long from another seed found one lower by over 0.1 eV for 29 (18%), by 1.12 eV at most, and only a higher one for 25. It found one for 1 of the 2 that had none.", "In 14 random cases with no spin in the narrower cells, VASP's r²SCAN+rVV10 gave the saddles' heights over their two ends within 0.008 eV of this program's on average (1.0% of their mean size), and 0.04 eV at worst."], "search": "The learned potential PET-MAD relaxed 72 starts, and then 32 changes to the lowest. Some were set aside, as it broke up (7 starts); a spectator broke up (7 starts); a spectator rose out of contact with the slab (3 starts). Another learned potential relaxed the lowest again. DFT relaxed 5 of the proposed structures.", "reaction": "CH4(g) + H2O(g) → HCO* + 2.5 H2(g)", "its_energy_eV": {"covered": {"rev-vdW-DF2": 1.72, "r²SCAN+rVV10": 1.89, "optB88-vdW": 1.66, "RPBE": 2.69, "range": "1.03 eV, 52% of their mean size (0.23 eV without RPBE)", "signs": "agree"}, "clean": {"rev-vdW-DF2": 1.14, "r²SCAN+rVV10": 1.23, "optB88-vdW": 1.13, "RPBE": 1.88}}, "rise_from_the_clean_face_eV": {"rev-vdW-DF2": 0.58, "r²SCAN+rVV10": 0.66, "optB88-vdW": 0.53, "RPBE": 0.81, "range": "0.28 eV, 43% of their mean size (0.13 eV without RPBE)", "signs": "agree"}, "in_rev-vdW-DF2": {"bonded": "C to 2 Ru; O to 1 Ru", "bonded_on_the_clean_face": "C to 2 Ru; O to 2 Ru", "bonds_to_the_slab_Å": {"C1–Ru(s)": [2.05, 2.2], "O3–Ru(s)": [2.1]}, "own_bonds_Å": {"C1–H2": 1.11, "C1–O3": 1.31}, "bader_charge_e": -0.64, "bader_charges_e": {"C1": 0.38, "H2": 0.02, "O3": -1.04}, "work_function_eV": {"the_layer_alone": 3.65, "with_it": 3.87}, "wavenumbers_cm-1": "206 234 258 361 547 759 1174 1198 2855", "to_the_nearest_spectators_Å": ["H2–H(l) 2.04", "O3–H(l) 2.06", "O3–H(l) 2.24"], "structure_Å": "C1 0.00 0.00 1.58; H2 -0.61 0.28 2.46; O3 1.20 -0.44 1.89; Ru(s) -0.86 -0.84 -0.08; Ru(s) 0.43 1.57 0.10; Ru(s) 1.82 -0.85 -0.08; H(l) -0.60 2.09 3.39; H(l) 2.86 -1.59 2.24; H(l) 2.76 1.04 2.53"}, "doubts": ["Some of these results are doubtful; see the notes after them."], "notes_on_the_results": {"doubts": ["In rev-vdW-DF2 1 of 5 starts of HCO* didn't stay as they were. The lowest of those became CO* + H*, 0.79 eV below the given state, which may be short-lived.", "In rev-vdW-DF2 2 of 5 starts of HCO* on the clean face didn't stay as they were. The lowest of those became CO* + H*, 1.00 eV below the given state, which may be short-lived."]}, "run_times": ["a search for a fragment's layers with the learned potential PET-MAD (141 atoms): 2,943 s on 16 vCPUs (AMD EPYC).", "anneals by molecular dynamics, and relaxations with a learned potential, and not DFT (106 atoms): 96 s on one shared H100.", "relaxations with a learned potential, and not DFT, 2 runs (106 to 109 atoms): 2 s each on one shared H100.", "rev-vdW-DF2 relaxation of a slab in our DFT code, 10 runs (106 to 109 atoms): 75 to 450 s each on 16 vCPUs (AMD EPYC, Intel Xeon).", "rev-vdW-DF2 single point on a slab in our DFT code, with a search for lower electronic states, 4 runs (106 to 109 atoms): 28 to 651 s each on 16 vCPUs (AMD EPYC, Intel Xeon).", "a search for a fragment's poses with the learned potential PET-MAD (67 atoms): 106 s on 16 vCPUs (AMD EPYC).", "a search for a fragment's poses among spectators with the learned potential PET-MAD (109 atoms): 611 s on 16 vCPUs (AMD EPYC).", "r²SCAN+rVV10 single point on a slab in our DFT code, with a search for lower electronic states, 2 runs (106 to 109 atoms): 183 to 271 s each on 16 vCPUs (AMD EPYC, Intel Xeon).", "optB88-vdW single point on a slab in our DFT code, with a search for lower electronic states, 2 runs (106 to 109 atoms): 52 to 159 s each on 16 vCPUs (AMD EPYC, Intel Xeon).", "RPBE single point on a slab in our DFT code, with a search for lower electronic states, 2 runs (106 to 109 atoms): 40 to 121 s each on 16 vCPUs (AMD EPYC, Intel Xeon).", "rev-vdW-DF2 force constants of an adsorbate by finite differences in our DFT code (109 atoms): 399 s on 16 vCPUs (AMD EPYC)."]}